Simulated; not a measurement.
{"formula": "SrAg2F4", "space_group": "C2/m", "property": "electric field gradients and quadrupole couplings", "method": {"name": "r²SCAN", "program": "dft", "known_error": "In our tests on 74 crystals, 83 quadrupole couplings of various elements lay typically 10% from the measured ones, and within 25% four times in five, though small ones can be far off."}, "notes": ["The gradients are for atoms at rest. Vzz is the tensor's principal value of largest size. A coupling is the size of eQVzz/h, for the isotope's tabulated quadrupole moment Q (Stone, IAEA, INDC(NDS)-0833, 2021). A site's number counts its element's sites in the structure's order.", "The remaining notes are on the crystal's structure and ground state.", "r²SCAN puts Cu's and Ag's filled d levels too high, so such a compound's gap is typically 1 to 2 eV too narrow, and can close."], "caution": "Some of these results are doubtful; see the notes after them.", "values": {"sites": {"Ag": {"Vzz_1e21_V_per_m2": -6.22, "asymmetry": 0.94}, "Sr": {"Vzz_1e21_V_per_m2": 6.85, "asymmetry": 0.68, "Vzz_axis": "at 58° to its shortest bond (to F)", "isotope": "87Sr", "quadrupole_coupling_size_MHz": 50.5, "highest_NQR_line_MHz": 8.09}, "F1": {"Vzz_1e21_V_per_m2": 1.85, "asymmetry": 0.59}, "F2": {"Vzz_1e21_V_per_m2": 5.44, "asymmetry": 0.15}}}, "structure": {"cell": {"a": 10.454, "b": 3.83, "c": 6.611, "beta": 107.09}, "sites": [["Ag", "4i", 0.362, 0, 0.4155], ["Sr", "2a", 0, 0, 0], ["F", "4i", 0.1254, 0, 0.3717], ["F", "4i", 0.3874, 0, 0.0918]], "relaxed_in": "r²SCAN", "starting_structure": "a calculated one from the Alexandria database"}, "ground_state": {"method": "r²SCAN", "program": "dft", "energy_above_hull_meV_per_atom": 126, "magnetic_order": "none"}, "notes_on_the_results": {"notes": ["Where the asymmetry is near 1, Vzz's sign and axis say little.", "The remaining notes are on the crystal's structure and ground state.", "Started from a learned potential's guess instead, DFT relaxes the crystal into another form, with space group P-3m1 and 15.88 Å³ per atom, which is 49 meV per atom lower, and which the energy above the hull doesn't count."]}, "run_times": {"this_property": ["r²SCAN single point with electric field gradients (7 atoms, 288 k-points): 12 s on 4 vCPUs (AMD EPYC)."]}}